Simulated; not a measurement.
{"material": "amorphous SiO₂/largely crystalline HfO₂ with an oxide layer of 50% Gd and 50% Zr", "family": "dipole layers between amorphous silica and largely crystalline hafnia", "design": {"dopant": "Gd", "codopant": "Zr", "share": 50}, "added_cations_1e14_per_cm2": {"Gd": 3.63, "Zr": 3.63}, "method": "Learned potentials made this structure. NEP89 quenched the two films, and PET-MAD relaxed them, and then, with every mass set to 25 u, melted the middle of the stack at 5000 K, held it at 3200 K for 4.5 ps, cooled it to 1400 K in 9 ps and then to 100 K, and relaxed it. r²SCAN in VASP at 420 eV (PAW, Γ point, dipole correction) then relaxed it for up to 12 steps, towards 0.12 eV/Å. Atoms tagged 0 stayed where the potentials put them, and those tagged 2 moved as one body. A threshold shift is the vacuum step of a blank, which is the same stack with a layer of HfO₂, less this stack's. The learned potential is poor for open 4f shells, so it melted Y in place of Gd, and only the DFT relaxation tells the two apart. There Gd is trivalent, with its 4f electrons held in the core, so their levels are left out of the gap. Our DFT code has no PAW file of Eu, Gd or Yb with 4f in the core, so VASP calculated these cells. The undoped ones are our DFT code's.", "check_against_measurements": "This method missed its check: for six elements, differences between mean shifts were 0.32 V off, where 0.25 was allowed and predicting no change gives 0.44. That supports a large change's direction, and not its size. The other quantities are unchecked. Measured with Gd alone, in other stacks: about −0.35 V from a cap of unknown dose, though +0.11 V without the gate's silicon overlayer (Caraveo-Frescas et al., Applied Physics Letters, 2012). No measured shift was compared for Zr.", "limits": "There is no silicon channel, gate metal or fixed charge, and the layer was put at the interface by hand. The potentials have no explicit long-range electrostatics. PET-MAD's energies favour large dipoles more than r²SCAN's do, so it probably exaggerates differences between layers. The slab's free faces can set its gap. The melt's height is fixed by an assumed volume for each oxide, which the added thickness mostly repeats.", "note": "This is one small glass. Its step scatters from glass to glass by 0.6 to 1.2 V, depending on the layer, so only the mean of many is a prediction. A state's shares are of its weight inside VASP's PAW spheres, and another division would give other shares.", "zero_of_the_shifts": "The blank only adds HfO₂ to HfO₂, which should shift nothing, yet its vacuum step lies 0.26 ± 0.05 V from that of the stack with no layer, for an unknown cause. So the zero of these shifts is unsure by about that much, and those from the blank were mostly more negative than the measured ones. This layer's mean shift is negative from the blank and positive from the stack with no layer, so the calculation doesn't show which way it moves a threshold.", "threshold_shift_of_all_cells_V": {"mean": -0.202, "standard_error": 0.063, "cells": 128, "mean_from_the_stack_with_no_layer": 0.063}, "r2SCAN": {"vacuum_step_hafnia_less_silica_eV": -1.555, "slab_gap_eV": 3.516, "highest_filled_state_shares": {"Si": 0.01, "O": 0.96, "Hf": 0.0, "Zr": 0.0, "Gd": 0.04}, "lowest_empty_state_shares": {"Si": 0.0, "O": 0.21, "Hf": 0.72, "Zr": 0.06, "Gd": 0.01}, "threshold_shift_V": -0.297, "largest_force_left_eV_per_angstrom": 0.092, "dopants": {"Gd": {"effective_coordination_number": 5.03, "oxygen_bond_angstrom": 2.288, "share_of_its_oxygens_on_Si": 0.5, "share_of_its_oxygens_on_Hf": 0.6}, "Zr": {"effective_coordination_number": 5.52, "oxygen_bond_angstrom": 2.114, "share_of_its_oxygens_on_Si": 0.27, "share_of_its_oxygens_on_Hf": 0.73}}, "Si_O_Si_bridges": 42, "oxygens_on_one_Si": 12, "O_O_bonds": 0}, "structure_from_the_learned_potentials": {"cell_angstrom": [10.5, 10.5, 29.0], "elements": "Si Si Si O O O O O Si O O O O O O O O O Si O Si O O O Si O O O O O Si O Si O O Si Si O Si Si Si O O O Si O O O Si O O Si O Si Si O O O O O O O O Si O O O Si Si O Si Si Hf O O Hf Hf O Hf O O O O O O Hf O Hf O Hf Hf O O Hf Hf O O O O Hf O O Hf O O O O Hf Hf Hf O Hf O O O O O Hf O O O O O Hf O Hf Hf O Hf O O O Hf O Hf O O O O O Hf O O O Zr O O O O O O Gd O Gd O O Gd O O Zr O O O Gd Zr Zr", "tags": "1010001100100101101101001010101101011000111101100110110100011001010110001221222122211212222212121222111211211122111121211121212211112222212111211111111111111111111111", "positions_angstrom": [[4.798, 8.263, 11.113], [5.356, 6.507, 5.768], [5.562, 1.571, 9.088], [4.18, 5.397, 5.607], [1.628, 4.806, 5.535], [1.114, 8.47, 7.702], [4.792, 2.394, 10.218], [3.464, 4.516, 10.197], [8.049, 5.33, 5.979], [6.78, 2.412, 8.432], [0.967, 1.864, 13.709], [6.089, 2.103, 5.915], [2.906, 4.525, 7.831], [2.468, 9.229, 19.372], [0.042, 10.028, 5.903], [8.513, 3.389, 11.659], [5.198, 4.303, 12.58], [6.75, 5.894, 5.174], [2.828, 5.567, 9.084], [5.635, 9.317, 12.051], [1.043, 8.726, 6.109], [5.49, 8.132, 9.658], [2.514, 9.02, 5.55], [9.442, 9.755, 8.236], [0.621, 1.985, 9.372], [4.476, 9.098, 7.454], [3.302, 8.838, 10.966], [7.927, 3.803, 6.488], [1.738, 10.313, 12.421], [8.487, 1.21, 6.685], [9.551, 4.254, 10.712], [2.244, 2.216, 9.392], [0.017, 8.71, 8.859], [10.484, 5.178, 11.748], [3.513, 2.834, 5.894], [2.314, 1.296, 13.009], [6.613, 0.065, 11.483], [0.571, 7.324, 5.449], [4.574, 1.642, 6.267], [4.758, 7.742, 8.288], [3.28, 2.893, 10.426], [0.023, 1.189, 10.614], [6.201, 0.332, 9.929], [9.291, 8.897, 16.701], [0.358, 5.767, 5.888], [0.022, 3.484, 9.66], [0.822, 9.221, 10.153], [5.62, 6.753, 7.35], [9.351, 6.058, 8.414], [1.61, 6.13, 10.016], [8.746, 5.154, 9.622], [4.083, 9.208, 5.873], [4.754, 6.747, 11.615], [1.347, 6.066, 11.631], [9.804, 0.37, 7.107], [9.68, 7.407, 9.221], [4.896, 7.964, 5.148], [0.142, 5.61, 7.509], [4.504, 1.344, 7.872], [8.123, 10.249, 11.786], [2.599, 5.447, 12.491], [0.369, 1.413, 7.811], [4.37, 0.25, 5.449], [4.235, 5.602, 12.636], [9.456, 5.36, 5.153], [1.232, 7.638, 12.172], [3.315, 7.041, 8.454], [1.766, 9.017, 11.424], [8.728, 10.254, 15.987], [8.207, 6.273, 7.3], [3.06, 4.377, 6.207], [7.349, 2.369, 6.896], [7.989, 6.189, 15.634], [9.823, 5.215, 23.795], [6.326, 8.022, 23.851], [3.907, 5.52, 18.763], [1.076, 9.173, 23.42], [9.825, 10.465, 23.797], [8.074, 3.923, 23.424], [7.086, 10.094, 15.915], [1.075, 7.703, 22.029], [1.073, 5.179, 21.837], [2.824, 5.216, 23.791], [4.441, 9.084, 16.164], [5.934, 2.589, 14.958], [2.825, 1.34, 22.321], [2.118, 3.61, 16.065], [8.077, 9.172, 23.424], [6.322, 2.773, 23.852], [6.324, 1.336, 22.326], [1.074, 3.923, 23.419], [8.072, 2.452, 22.038], [6.326, 1.541, 20.156], [2.826, 6.589, 22.321], [7.985, 1.662, 19.014], [4.583, 10.429, 21.839], [6.795, 2.293, 17.511], [2.826, 8.025, 23.847], [4.58, 5.18, 21.839], [4.575, 3.923, 23.422], [1.325, 0.768, 17.835], [9.063, 1.201, 16.75], [8.295, 8.584, 19.962], [8.075, 7.702, 22.035], [6.308, 8.205, 20.421], [6.167, 1.304, 12.507], [8.074, 5.176, 21.841], [2.862, 9.955, 17.299], [8.655, 5.435, 18.89], [0.975, 0.267, 19.719], [4.577, 7.704, 22.033], [9.822, 1.337, 22.324], [2.115, 5.649, 18.106], [8.641, 3.539, 19.243], [10.276, 5.941, 17.935], [4.744, 7.428, 18.341], [8.074, 10.427, 21.842], [7.968, 3.002, 15.968], [6.324, 5.213, 23.798], [9.766, 1.206, 20.121], [4.312, 3.561, 18.735], [9.961, 3.708, 16.087], [1.073, 10.428, 21.837], [6.341, 8.794, 17.506], [9.828, 8.025, 23.847], [4.38, 8.578, 20.048], [4.578, 9.173, 23.422], [1.072, 2.452, 22.03], [0.912, 5.22, 16.351], [8.326, 2.13, 14.154], [1.375, 8.275, 17.425], [7.679, 7.333, 18.465], [6.326, 6.587, 22.325], [4.575, 2.454, 22.032], [9.824, 6.588, 22.323], [6.325, 10.463, 23.8], [2.826, 10.466, 23.79], [3.907, 1.28, 17.224], [2.823, 2.775, 23.845], [3.505, 1.114, 14.083], [4.548, 1.617, 19.181], [2.85, 1.276, 20.172], [9.825, 2.775, 23.849], [9.648, 6.762, 20.209], [1.046, 7.376, 19.197], [4.534, 6.294, 14.075], [2.985, 6.86, 20.192], [7.74, 4.927, 17.088], [9.956, 6.574, 15.31], [10.332, 9.059, 19.616], [9.698, 10.173, 14.658], [5.467, 0.46, 14.486], [2.801, 2.371, 11.888], [0.728, 1.817, 15.89], [2.092, 6.768, 15.491], [7.656, 9.999, 18.679], [9.643, 1.049, 12.556], [7.546, 4.69, 14.464], [6.44, 7.397, 15.96], [0.48, 8.456, 15.611], [1.788, 9.997, 15.592], [4.902, 10.001, 18.678], [4.491, 5.354, 16.817], [4.271, 3.223, 16.306], [6.886, 3.253, 13.029], [4.132, 7.027, 15.781]]}, "structure_after_r2SCAN": {"cell_angstrom": [10.5, 10.5, 29.0], "elements": "Si Si Si O O O O O Si O O O O O O O O O Si O Si O O O Si O O O O O Si O Si O O Si Si O Si Si Si O O O Si O O O Si O O Si O Si Si O O O O O O O O Si O O O Si Si O Si Si Hf O O Hf Hf O Hf O O O O O O Hf O Hf O Hf Hf O O Hf Hf O O O O Hf O O Hf O O O O Hf Hf Hf O Hf O O O O O Hf O O O O O Hf O Hf Hf O Hf O O O Hf O Hf O O O O O Hf O O O Zr O O O O O O Gd O Gd O O Gd O O Zr O O O Gd Zr Zr", "tags": "1010001100100101101101001010101101011000111101100110110100011001010110001221222122211212222212121222111211211122111121211121212211112222212111211111111111111111111111", "positions_angstrom": [[4.793, 8.175, 11.107], [5.356, 6.507, 5.768], [5.566, 1.552, 9.07], [4.18, 5.397, 5.607], [1.628, 4.806, 5.535], [1.114, 8.47, 7.702], [4.822, 2.377, 10.217], [3.494, 4.531, 10.17], [8.049, 5.33, 5.979], [6.78, 2.412, 8.432], [0.846, 1.819, 13.514], [6.089, 2.103, 5.915], [2.906, 4.525, 7.831], [2.212, 9.167, 19.155], [0.042, 10.028, 5.903], [8.537, 3.293, 11.558], [5.117, 4.173, 12.404], [6.75, 5.894, 5.174], [2.818, 5.572, 9.069], [5.588, 9.286, 12.027], [1.043, 8.726, 6.109], [5.508, 8.059, 9.668], [2.514, 9.02, 5.55], [9.442, 9.755, 8.236], [0.676, 1.991, 9.338], [4.476, 9.098, 7.454], [3.289, 8.69, 10.917], [7.927, 3.803, 6.488], [1.905, 10.288, 12.358], [8.487, 1.21, 6.685], [9.566, 4.222, 10.676], [2.297, 2.217, 9.339], [0.017, 8.71, 8.859], [10.438, 5.174, 11.733], [3.513, 2.834, 5.894], [2.259, 1.32, 12.928], [6.637, -0.064, 11.356], [0.571, 7.324, 5.449], [4.574, 1.642, 6.267], [4.758, 7.742, 8.288], [3.311, 2.906, 10.39], [0.087, 1.164, 10.559], [6.152, 0.247, 9.835], [9.102, 8.808, 16.468], [0.358, 5.767, 5.888], [0.09, 3.492, 9.651], [0.826, 9.207, 10.152], [5.62, 6.753, 7.35], [9.351, 6.058, 8.414], [1.588, 6.118, 9.994], [8.754, 5.12, 9.595], [4.083, 9.208, 5.873], [4.794, 6.696, 11.688], [1.3, 6.059, 11.605], [9.804, 0.37, 7.107], [9.681, 7.403, 9.224], [4.896, 7.964, 5.148], [0.142, 5.61, 7.509], [4.504, 1.344, 7.872], [8.137, 10.032, 11.57], [2.548, 5.401, 12.421], [0.369, 1.413, 7.811], [4.37, 0.25, 5.449], [4.184, 5.479, 12.57], [9.456, 5.36, 5.153], [1.197, 7.627, 12.169], [3.315, 7.041, 8.454], [1.782, 8.982, 11.404], [8.556, 10.205, 15.824], [8.207, 6.273, 7.3], [3.06, 4.377, 6.207], [7.349, 2.369, 6.896], [7.818, 6.174, 15.407], [9.533, 5.151, 23.522], [6.036, 7.958, 23.577], [3.618, 5.39, 18.569], [0.786, 9.109, 23.146], [9.535, 10.401, 23.523], [7.783, 3.858, 23.151], [6.917, 10.03, 15.714], [0.785, 7.639, 21.756], [0.783, 5.115, 21.564], [2.533, 5.151, 23.518], [4.286, 9.031, 15.938], [5.878, 2.516, 14.735], [2.535, 1.275, 22.048], [1.892, 3.579, 15.795], [7.786, 9.108, 23.151], [6.031, 2.708, 23.578], [6.034, 1.272, 22.053], [0.784, 3.859, 23.146], [7.782, 2.388, 21.764], [6.049, 1.467, 19.922], [2.535, 6.525, 22.048], [7.716, 1.588, 18.801], [4.293, 10.364, 21.565], [6.529, 2.229, 17.312], [2.535, 7.961, 23.573], [4.29, 5.115, 21.566], [4.285, 3.859, 23.148], [1.067, 0.625, 17.578], [8.818, 1.147, 16.63], [8.024, 8.488, 19.705], [7.785, 7.638, 21.762], [6.028, 8.053, 20.141], [6.281, 1.2, 12.368], [7.784, 5.112, 21.568], [2.653, 9.883, 17.069], [8.417, 5.371, 18.625], [0.7, 0.171, 19.458], [4.287, 7.639, 21.76], [9.532, 1.273, 22.05], [1.836, 5.519, 17.894], [8.373, 3.47, 18.945], [10.02, 5.937, 17.682], [4.433, 7.346, 18.058], [7.784, 10.363, 21.568], [7.769, 2.972, 15.851], [6.034, 5.149, 23.525], [9.503, 1.139, 19.867], [4.041, 3.468, 18.595], [9.756, 3.678, 15.983], [0.783, 10.364, 21.564], [6.104, 8.74, 17.263], [9.538, 7.96, 23.574], [4.105, 8.472, 19.772], [4.288, 9.109, 23.148], [0.782, 2.388, 21.757], [0.706, 5.168, 16.132], [8.29, 2.158, 14.063], [1.164, 8.2, 17.205], [7.428, 7.263, 18.205], [6.036, 6.522, 22.052], [4.285, 2.39, 21.758], [9.534, 6.524, 22.05], [6.035, 10.399, 23.527], [2.536, 10.402, 23.516], [3.626, 1.223, 17.044], [2.532, 2.711, 23.572], [3.397, 1.276, 14.091], [4.26, 1.543, 18.975], [2.541, 1.215, 19.921], [9.535, 2.71, 23.575], [9.366, 6.682, 19.963], [0.77, 7.297, 18.955], [4.441, 5.986, 14.082], [2.702, 6.78, 19.942], [7.506, 4.895, 16.835], [9.79, 6.508, 15.07], [10.044, 8.981, 19.371], [9.553, 10.203, 14.511], [5.338, 0.334, 14.265], [2.789, 2.396, 11.834], [0.487, 1.79, 15.692], [1.924, 6.717, 15.305], [7.382, 9.921, 18.457], [9.485, 1.056, 12.411], [7.42, 4.696, 14.225], [6.254, 7.348, 15.74], [0.324, 8.383, 15.37], [1.686, 9.863, 15.328], [4.638, 9.912, 18.446], [4.269, 5.221, 16.686], [4.054, 3.106, 15.983], [6.837, 3.217, 12.891], [3.953, 6.925, 15.674]]}, "run_times": ["melt and quench of 2 cells with the learned potential PET-MAD, 64 runs (166 atoms): 2,068 to 4,930 s each on 4 vCPUs (AMD EPYC, Intel Xeon).", "r²SCAN relaxation in VASP, 128 runs (166 atoms): 1,004 to 11,550 s each on 16 vCPUs (AMD EPYC, Intel Xeon).", "HSE06 single point in VASP, 4 runs (166 atoms): 1,607 to 2,056 s each on 16 vCPUs (AMD EPYC, Intel Xeon)."]}